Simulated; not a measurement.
{"material": "Fe(110) on Ru-ended RuSi(111) (caesium chloride structure)", "family": "metal films on silicides and a germanide", "design": {"metal": "Fe(110)", "substrate": "RuSi(111):Ru"}, "interface": "Fe(110) on Ru-ended RuSi(111) (caesium chloride structure)", "metal_structure": "bcc", "model": "A clean film on a clean face, at 0 K. It is strained to a common cell with at least six of its atoms to a layer, and never to a smaller one or a multiple of that, even where the two lattices match, so it usually meets the face at many different sites. The work of adhesion is the work to part them, or twice the metal's surface energy if that is less. The contact angle follows from it by the Young–Dupré equation.", "method": "r²SCAN+rVV10 with PAW at 450 eV, in the DFT code. The learned potential PET-MAD searched for the face's reconstruction and the film's placing, and DFT relaxed the lowest that it found, with the ceramic's lower half held and the film's outer layers rigid. There is no dipole correction. Each material's crystal and surface energy, and an insulator's band edges, were calculated once beforehand, and aren't among this design's timed runs.", "check_against_measurements": {"summary": "No measurement of wetting was found for these crystals, so the values are unchecked. On insulating oxides and halides, the same method's changes were 0.73 J/m² off, against 0.84 for predicting none.", "properties": {}}, "warnings": ["This face's ending names its highest atoms, or an ionic crystal's highest cation, which needn't make up its whole outer plane.", "PET-MAD has no spin and distorts iron films, so this placing is little better than random. A defect left in the film can lower the work by about 0.25 J/m².", "The pair was screened for reactions by a potential with no spin, which can miss this metal's."], "work_of_adhesion_J_per_m2": 3.98, "work_to_part_J_per_m2": 3.98, "work_to_part_before_sides_relax_J_per_m2": 4.26, "work_to_part_by_PET_MAD_J_per_m2": 4.18, "given_back_as_sides_relax_J_per_m2": {"film": 0.14, "ceramic": 0.13}, "contact_angle_degrees": 66, "metal_surface_energy_J_per_m2": 2.84, "ceramic_surface_energy_mean_of_both_faces_J_per_m2": 2.55, "first_layer_above_highest_ceramic_atom_angstrom": 1.95, "first_layer_to_nearest_ceramic_atom": {"Fe–Ru": {"least_angstrom": 2.25, "mean_angstrom": 2.53, "film_atoms": 15, "film_atoms_near_the_least": 10, "near_means_within_angstrom": 0.35}, "Fe–Si": {"least_angstrom": 2.58, "mean_angstrom": 2.88, "film_atoms": 15, "film_atoms_near_the_least": 10, "near_means_within_angstrom": 0.35}}, "in_the_top_angstrom_of_a_cell_of_the_bare_face": "1 Ru and 1 Si", "area_angstrom2": 87.9, "film_principal_strains": [0.0187, -0.0019], "angle_as_laid_between_film_shortest_in_plane_bond_and_face_shortest_repeat_degrees": 0.0, "k_mesh": [4, 2, 1], "crystals": ["RuSi is indexed in Pm-3m, with a = 2.908 Å, as DFT relaxed it. It started from the Materials Project's entry mp-381, which PET-MAD relaxed first."], "structure_relaxed_by_PET_MAD": {"cell_angstrom": [[0.0, 7.123, 0.0], [-12.338, 0.0, 0.0], [0.0, 0.0, 25.698]], "elements": ["Ru", "Ru", "Ru", "Ru", "Ru", "Ru", "Si", "Si", "Si", "Si", "Si", "Si", "Ru", "Ru", "Ru", "Ru", "Ru", "Ru", "Si", "Si", "Si", "Si", "Si", "Si", "Ru", "Ru", "Ru", "Ru", "Ru", "Ru", "Si", "Si", "Si", "Si", "Si", "Si", "Ru", "Ru", "Ru", "Ru", "Ru", "Ru", "Si", "Si", "Si", "Si", "Si", "Si", "Ru", "Ru", "Ru", "Ru", "Ru", "Ru", "Si", "Si", "Si", "Si", "Si", "Si", "Fe", "Fe", "Fe", "Fe", "Fe", "Fe", "Fe", "Fe", "Fe", "Fe", "Fe", "Fe", "Fe", "Fe", "Fe", "Fe", "Fe", "Fe", "Fe", "Fe", "Fe", "Fe", "Fe", "Fe", "Fe", "Fe", "Fe", "Fe", "Fe", "Fe", "Fe", "Fe", "Fe", "Fe", "Fe", "Fe", "Fe", "Fe", "Fe", "Fe", "Fe", "Fe", "Fe", "Fe", "Fe", "Fe", "Fe", "Fe", "Fe", "Fe", "Fe", "Fe", "Fe", "Fe", "Fe", "Fe", "Fe", "Fe", "Fe", "Fe"], "positions_angstrom": [[-4.015, 4.721, 12.919], [-6.082, 1.198, 12.935], [-0.142, 4.773, 12.767], [-2.025, 1.252, 12.771], [-8.248, 4.708, 12.794], [-10.308, 1.105, 12.851], [-8.214, 0.0, 12.336], [-10.406, 3.569, 12.354], [-4.049, 0.032, 12.266], [-6.123, 3.557, 12.235], [-0.055, 0.022, 12.161], [-2.052, 3.564, 12.134], [-6.132, 5.951, 11.308], [-8.21, 2.313, 11.271], [-2.118, 5.984, 11.223], [-4.128, 2.382, 11.223], [-10.3, 5.917, 11.26], [0.037, 2.375, 11.172], [-4.137, 4.756, 10.484], [-6.187, 1.186, 10.456], [0.026, 4.744, 10.412], [-2.06, 1.2, 10.386], [-8.224, 4.738, 10.444], [-10.265, 1.185, 10.436], [-8.217, -0.024, 9.603], [-10.253, 3.562, 9.58], [-4.134, 0.008, 9.574], [-6.18, 3.576, 9.607], [-0.005, -0.014, 9.582], [-2.064, 3.58, 9.587], [-6.169, 5.936, 8.771], [-8.225, 2.374, 8.771], [-2.056, 5.936, 8.771], [-4.113, 2.374, 8.771], [-10.282, 5.936, 8.771], [0.0, 2.374, 8.771], [-4.113, 4.749, 7.965], [-6.169, 1.187, 7.965], [0.0, 4.749, 7.965], [-2.056, 1.187, 7.965], [-8.225, 4.749, 7.965], [-10.282, 1.187, 7.965], [-8.225, 7.123, 7.002], [-10.281, 3.562, 7.002], [-4.112, 7.123, 7.002], [-6.169, 3.562, 7.002], [-12.338, 7.123, 7.002], [-2.056, 3.562, 7.002], [-6.169, 5.936, 6.351], [-8.225, 2.374, 6.351], [-2.056, 5.936, 6.351], [-4.112, 2.374, 6.351], [-10.281, 5.936, 6.351], [-12.338, 2.374, 6.351], [-4.112, 4.749, 5.5], [-6.169, 1.187, 5.5], [-12.338, 4.749, 5.5], [-2.056, 1.187, 5.5], [-8.225, 4.749, 5.5], [-10.282, 1.187, 5.5], [-4.29, 2.891, 14.371], [-3.623, 0.866, 14.625], [-2.096, 6.065, 14.206], [-6.7, 3.637, 14.564], [-6.034, 1.3, 15.245], [-4.955, 6.214, 14.438], [-9.21, 3.119, 14.396], [-8.396, 1.022, 14.573], [-7.096, 6.139, 14.371], [-11.562, 3.883, 14.731], [-11.068, 1.544, 14.994], [-9.754, 6.021, 14.298], [-1.881, 3.612, 14.537], [-13.502, 1.231, 14.929], [-11.974, 6.516, 14.452], [-3.499, 4.854, 15.977], [-2.94, 2.431, 16.286], [-2.317, -0.002, 16.366], [-6.087, 5.143, 16.276], [-5.244, 2.967, 16.42], [-4.645, -0.014, 16.524], [-8.53, 4.957, 16.141], [-7.842, 2.561, 16.305], [-7.294, 0.035, 16.452], [-10.943, 5.338, 16.3], [-10.189, 2.949, 16.452], [-9.637, 0.227, 16.362], [-13.331, 5.18, 16.119], [-12.766, 2.787, 16.324], [-12.12, 0.23, 16.505], [-4.062, 3.458, 18.18], [-3.24, 1.083, 18.18], [-2.417, 5.832, 18.18], [-6.53, 3.458, 18.18], [-5.707, 1.083, 18.18], [-4.885, 5.832, 18.18], [-8.997, 3.458, 18.18], [-8.175, 1.083, 18.18], [-7.352, 5.832, 18.18], [-11.465, 3.458, 18.18], [-10.642, 1.083, 18.18], [-9.82, 5.832, 18.18], [-1.594, 3.458, 18.18], [-13.11, 1.083, 18.18], [-12.288, 5.832, 18.18], [-3.24, 4.645, 20.198], [-2.417, 2.271, 20.198], [-1.594, -0.104, 20.198], [-5.707, 4.645, 20.198], [-4.885, 2.271, 20.198], [-4.062, -0.104, 20.198], [-8.175, 4.645, 20.198], [-7.352, 2.271, 20.198], [-6.53, -0.104, 20.198], [-10.642, 4.645, 20.198], [-9.82, 2.271, 20.198], [-8.997, -0.104, 20.198], [-13.11, 4.645, 20.198], [-12.288, 2.271, 20.198], [-11.465, -0.104, 20.198]]}, "structure_relaxed_by_DFT": {"cell_angstrom": [[0.0, 7.123, 0.0], [-12.338, 0.0, 0.0], [0.0, 0.0, 25.698]], "elements": ["Ru", "Ru", "Ru", "Ru", "Ru", "Ru", "Si", "Si", "Si", "Si", "Si", "Si", "Ru", "Ru", "Ru", "Ru", "Ru", "Ru", "Si", "Si", "Si", "Si", "Si", "Si", "Ru", "Ru", "Ru", "Ru", "Ru", "Ru", "Si", "Si", "Si", "Si", "Si", "Si", "Ru", "Ru", "Ru", "Ru", "Ru", "Ru", "Si", "Si", "Si", "Si", "Si", "Si", "Ru", "Ru", "Ru", "Ru", "Ru", "Ru", "Si", "Si", "Si", "Si", "Si", "Si", "Fe", "Fe", "Fe", "Fe", "Fe", "Fe", "Fe", "Fe", "Fe", "Fe", "Fe", "Fe", "Fe", "Fe", "Fe", "Fe", "Fe", "Fe", "Fe", "Fe", "Fe", "Fe", "Fe", "Fe", "Fe", "Fe", "Fe", "Fe", "Fe", "Fe", "Fe", "Fe", "Fe", "Fe", "Fe", "Fe", "Fe", "Fe", "Fe", "Fe", "Fe", "Fe", "Fe", "Fe", "Fe", "Fe", "Fe", "Fe", "Fe", "Fe", "Fe", "Fe", "Fe", "Fe", "Fe", "Fe", "Fe", "Fe", "Fe", "Fe"], "positions_angstrom": [[-4.114, 4.731, 12.807], [-6.168, 1.183, 12.849], [-0.077, 4.751, 12.834], [-2.077, 1.262, 12.817], [-8.19, 4.701, 12.806], [-10.262, 1.277, 12.847], [-8.237, -0.026, 12.373], [-10.306, 3.639, 12.297], [-4.097, -0.006, 12.384], [-6.149, 3.536, 12.144], [-0.007, 0.022, 12.442], [-2.09, 3.59, 12.159], [-6.16, 5.972, 11.191], [-8.216, 2.33, 11.168], [-2.063, 5.992, 11.225], [-4.138, 2.345, 11.16], [-10.305, 5.989, 11.275], [0.02, 2.345, 11.175], [-4.12, 4.77, 10.412], [-6.181, 1.176, 10.407], [0.006, 4.764, 10.426], [-2.046, 1.183, 10.401], [-8.227, 4.763, 10.425], [-10.284, 1.183, 10.409], [-8.247, -0.028, 9.557], [-10.272, 3.606, 9.625], [-4.102, -0.014, 9.535], [-6.178, 3.583, 9.591], [0.004, -0.025, 9.54], [-2.056, 3.592, 9.622], [-6.169, 5.936, 8.771], [-8.225, 2.374, 8.771], [-2.056, 5.936, 8.771], [-4.113, 2.374, 8.771], [-10.282, 5.936, 8.771], [0.0, 2.374, 8.771], [-4.113, 4.749, 7.965], [-6.169, 1.187, 7.965], [0.0, 4.749, 7.965], [-2.056, 1.187, 7.965], [-8.225, 4.749, 7.965], [-10.282, 1.187, 7.965], [-8.225, 7.123, 7.002], [-10.281, 3.562, 7.002], [-4.112, 7.123, 7.002], [-6.169, 3.562, 7.002], [-12.338, 7.123, 7.002], [-2.056, 3.562, 7.002], [-6.169, 5.936, 6.351], [-8.225, 2.374, 6.351], [-2.056, 5.936, 6.351], [-4.112, 2.374, 6.351], [-10.281, 5.936, 6.351], [-12.338, 2.374, 6.351], [-4.112, 4.749, 5.5], [-6.169, 1.187, 5.5], [-12.338, 4.749, 5.5], [-2.056, 1.187, 5.5], [-8.225, 4.749, 5.5], [-10.282, 1.187, 5.5], [-4.148, 3.416, 14.84], [-3.391, 1.078, 14.854], [-2.456, 5.926, 14.593], [-6.594, 3.51, 14.696], [-5.793, 1.164, 15.071], [-4.932, 5.967, 14.806], [-9.12, 3.438, 14.753], [-8.247, 1.134, 14.731], [-7.39, 5.978, 14.774], [-11.545, 3.431, 14.77], [-10.733, 1.088, 15.05], [-9.889, 5.894, 14.599], [-1.674, 3.47, 14.702], [-13.13, 1.144, 14.857], [-12.323, 5.958, 14.904], [-3.327, 4.737, 16.762], [-2.504, 2.338, 16.786], [-1.713, -0.06, 16.79], [-5.808, 4.713, 16.772], [-4.969, 2.371, 16.886], [-4.167, -0.037, 16.856], [-8.277, 4.716, 16.752], [-7.464, 2.348, 16.79], [-6.664, -0.063, 16.864], [-10.73, 4.72, 16.756], [-9.908, 2.363, 16.853], [-9.108, -0.056, 16.782], [-13.216, 4.686, 16.781], [-12.39, 2.341, 16.838], [-11.587, -0.059, 16.907], [-4.166, 3.524, 18.807], [-3.343, 1.15, 18.807], [-2.521, 5.899, 18.807], [-6.633, 3.524, 18.807], [-5.811, 1.15, 18.807], [-4.988, 5.899, 18.807], [-9.101, 3.524, 18.807], [-8.278, 1.15, 18.807], [-7.456, 5.899, 18.807], [-11.569, 3.524, 18.807], [-10.746, 1.15, 18.807], [-9.924, 5.899, 18.807], [-1.698, 3.524, 18.807], [-13.214, 1.15, 18.807], [-12.391, 5.899, 18.807], [-3.343, 4.712, 20.826], [-2.521, 2.337, 20.826], [-1.698, -0.037, 20.826], [-5.811, 4.712, 20.826], [-4.988, 2.337, 20.826], [-4.166, -0.037, 20.826], [-8.278, 4.712, 20.826], [-7.456, 2.337, 20.826], [-6.633, -0.037, 20.826], [-10.746, 4.712, 20.826], [-9.924, 2.337, 20.826], [-9.101, -0.037, 20.826], [-13.214, 4.712, 20.826], [-12.391, 2.337, 20.826], [-11.569, -0.037, 20.826]]}, "run_times": ["search of a film's placings with PET-MAD (120 atoms): 172 s on 16 vCPUs (AMD EPYC).", "r²SCAN+rVV10 relaxation of a slab (120 atoms): 1,293 s on 60 vCPUs (AMD EPYC).", "r²SCAN+rVV10 relaxation of a slab, 6 runs (60 atoms): 38 to 661 s each on 16 vCPUs (AMD EPYC, Intel Xeon)."]}